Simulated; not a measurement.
{"formula": "Bi10Mo3O24", "space_group": "C2", "property": "lattice thermal conductivity", "of": {"temperature_K": 600}, "method": {"name": "the phonons' Boltzmann equation with three-phonon, four-phonon and isotope scattering, and wave-like tunnelling between branches, on forces from r²SCAN", "program": "The DFT code, phono3py 4.13 and FourPhonon 1.3, with our own scripts for the force constants", "known_error": "In our tests near 300 K, some in PBEsol, crystals that were too anharmonic for this method or had imaginary modes came out at 0.3 to 4 times the measured value."}, "notes": ["The crystal is taken as perfectly ordered, and any mixing of its elements on one kind of site, as in a solid solution, would usually lower the conductivity, and greatly if their masses differ widely.", "An element's sites are numbered in the order in which the structure lists them.", "Wavevectors q are in the reciprocal axes of the conventional cell.", "The vibrations are calculated without spin–orbit coupling, which can shift them with such heavy atoms.", "The remaining notes are on the crystal's structure and ground state.", "With spin–orbit coupling a gap in r²SCAN is usually too narrow, so it needn't be nearer the real one than the gap without."], "caution": "Some of these results are doubtful; see the notes after them.", "values": {"conductivity_W_per_m_K": null}, "structure": {"cell": {"a": 23.734, "b": 5.658, "c": 8.729, "beta": 95.89}, "sites": [["Bi", "4c", 0.0367, 0.0003, 0.324], ["Bi", "4c", 0.0759, 0.5, 0.5907], ["Bi", "4c", 0.1483, 0.4789, 0.2475], ["Bi", "4c", 0.1929, 0.9182, 0.5458], ["Bi", "4c", 0.2397, 0.4764, 0.8126], ["Mo", "2a", 0, 0.5169, 0], ["Mo", "4c", 0.1265, 0.9575, 0.9251], ["O", "2b", 0, 0.2047, 0.5], ["O", "2b", 0, 0.7186, 0.5], ["O", "4c", 0.0102, 0.3472, 0.8353], ["O", "4c", 0.06, 0.6987, 0.0512], ["O", "4c", 0.0757, 0.892, 0.7666], ["O", "4c", 0.1029, 0.2669, 0.405], ["O", "4c", 0.1086, 0.1364, 0.0813], ["O", "4c", 0.1084, 0.7557, 0.4247], ["O", "4c", 0.171, 0.7153, 0.9892], ["O", "4c", 0.1757, 0.1386, 0.8372], ["O", "4c", 0.1757, 0.5725, 0.6438], ["O", "4c", 0.222, 0.7493, 0.3478], ["O", "4c", 0.2231, 0.2642, 0.313]], "relaxed_in": "r²SCAN", "starting_structure": "a calculated one from the Materials Project"}, "ground_state": {"method": "r²SCAN", "program": "dft", "energy_above_hull_meV_per_atom": 0, "magnetic_order": "none"}, "notes_on_the_results": {"notes": ["The conductivity isn't settled, since at 600 K the calculated widths of its phonons are on average 26.5% of their frequencies, counting none as over 100%, and we trust this perturbation theory only up to 8%. Without four-phonon scattering, whose calculated rates are unsure once they are so high, the mean width would be 11.0%. The fitted force constants give no imaginary phonon.", "The solution itself came to 0.77 W/(m K), as a mean over directions. That and the figures below may be far off, and count as no values. In our tests, crystals that were too anharmonic mostly came out at 0.4 to 0.9 times their measured conductivities, but CuI at 4 times. The force constants were fitted to the forces in 142 randomly displaced supercells, with Born charges found by perturbation theory with r²SCAN.", "By direction, the solution came to 0.89 W/(m K) along a, 0.81 along b and 0.62 along c, and its principal values are 0.60, 0.81 and 0.90. The lowest lies 8° from the normal to a and b.", "The heat capacity is 2.47 MJ/(m³ K). In displacements as large as classical thermal motion's, the cubic forces are 21% of the harmonic ones. The strongest bonds set that figure, which says little of a loosely held atom. Over all the modes, most of which carry little heat, the phonons' widths are on average 26.5% of their frequencies, and would be 11.0% without four-phonon scattering. Four-phonon collisions make 42% of the scattering of those that carry the heat.", "Half of the heat is carried by phonons below 78 cm⁻¹, and nine tenths below 540, in a spectrum that reaches 902 and whose widest gap runs from 623 to 739. Half is carried by free paths of over 0.21 nm, in modes that hold 2.2% of the heat capacity. Half is carried by phonons that are faster than 1.3 km/s, and half by those that live longer than 0.19 ps. These medians follow whichever modes still carry the heat, so more scattering can raise them.", "By frequency, in steps of 100 cm⁻¹ from zero, the shares of the heat are 52, 6, 10, 10, 9, 6, 0 and 3%, with 4% above 800. By branch, counted from the lowest at each wavevector, the first 6 carry 21, 15, 7, 2, 1 and 0%, and the other 105 together 54%.", "These are the 8 modes with the largest shares of the heat on this mesh of 126 wavevectors, each with its number of equivalent wavevectors, its frequency, speed and lifetime, and their joint share: branch 1 at q = (1/3, 1/7, 0), ×4, 18 cm⁻¹, 1.8 km/s, 3.1 ps, 5.8%; branch 2 at q = (1/3, 0, 0), ×2, 9 cm⁻¹, 1.9 km/s, 11 ps, 5.3%; branch 1 at q = (1/3, 0, 0), ×2, 8 cm⁻¹, 1.8 km/s, 9.1 ps, 4.4%; branch 3 at q = (1/3, 0, 0), ×2, 18 cm⁻¹, 3.7 km/s, 2.1 ps, 4.2%; branch 1 at q = (0, 1/7, 0), ×2, 16 cm⁻¹, 1.8 km/s, 3.6 ps, 3.9%; branch 1 at q = (2/3, 1/7, 0), ×4, 23 cm⁻¹, 1.7 km/s, 1.4 ps, 1.9%; branch 1 at q = (2/3, 0, 0), ×2, 17 cm⁻¹, 1.8 km/s, 3.3 ps, 1.8%; branch 2 at q = (1/3, 1/7, 0), ×4, 20 cm⁻¹, 2.0 km/s, 0.65 ps, 1.5%. The modes nearest Γ also stand for the longer waves that the mesh misses, so their shares, and those of the lowest frequencies, depend on the mesh. The four-phonon rates are sampled at random, so the lifetime and share of a mode that is scattered mostly that way can be far off.", "It would be 10% higher without four-phonon scattering, the same with one isotope of each element, and the same by relaxation times. Tunnelling between modes gives 93% of it, or 0.71 W/(m K), which is left out of the shares of the heat above. In grains of 100 nm, whose walls scatter every phonon, it is 0.77 W/(m K), or 100% as much. Of the heat in those grains, tunnelling aside, half is carried below 85 cm⁻¹ and nine tenths below 541, and the lowest three branches carry 42%. With the bulk crystal's tunnelling, the conductivity within such a grain is 0.89 W/(m K) along a, 0.81 along b and 0.62 along c. Tunnelling isn't calculated again for the mean values without four-phonon scattering, with one isotope of each element and in grains, but is held at 0.71 W/(m K).", "By the fitted force constants, the lowest optical mode at Γ is 42 cm⁻¹, with 90% of its kinetic energy on Bi (33% on Bi1 and 21% on Bi3); and the lowest mode of the waves that double the cell, at q = (1, 0, 1/2), is 18 cm⁻¹, with 52% of its kinetic energy on O (13% on O5 and 13% on O10), 27% on Bi (13% on Bi5) and 21% on Mo (12% on Mo2). Under 40 cm⁻¹ the fit can be off by tens of cm⁻¹, and can hide a weak instability.", "At 600 K its phonons are strongly damped. Heat then also shifts their frequencies, which is left out, and can change the value by a third or more. The widths and the four-phonon share may be too high, and the conductivity too low, since the crystal has stiff bonds, with phonons up to 902 cm⁻¹, and where such bonds swing, as in a molecular ion, this method can overstate four-phonon scattering.", "A separate calculation of its harmonic spectrum, by frozen waves, found no imaginary mode at its own wavevectors.", "The remaining notes are on the crystal's structure and ground state.", "The ground state's band edges weren't searched for again with spin–orbit coupling, so its gap with that may be too wide.", "Without spin–orbit coupling, a wide gap in r²SCAN of an oxide of Bi is typically within about 10% of the measured edge of absorption."]}, "run_times": {"this_property": ["Drawing of randomly displaced supercells: 8 s on 4 vCPUs (AMD EPYC).", "r²SCAN single point, 146 runs: from 12 s (111 atoms, 2 k-points) to 1.9 min (185 atoms, 3 k-points) on 16 vCPUs, summing to 87 min.", "r²SCAN DFPT permittivity and Born charges with their ground state (37 atoms, 25 k-points, further k-points of its own for the field's response): 54 s on 16 vCPUs (AMD EPYC).", "phono3py and FourPhonon, phonon Boltzmann transport with three-phonon scattering and randomly sampled four-phonon processes, after a fit of force constants to given forces (37 atoms, 126 three-phonon q-points): 29 min on 32 vCPUs (AMD EPYC).", "Together these used 39 vCPU-hours."]}}